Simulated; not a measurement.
{"formula": "C11H11Br2NO5", "space_group": "P-1", "property": "relaxed structure and formation energy", "method": {"name": "r²SCAN+rVV10", "program": "dft", "known_error": "On molecular and organic crystals with hydrogen in our tests, none with a Hubbard U, it put 14 formation energies 0.1 eV per atom below their measured enthalpies, and made volumes 5% too small, on average. Its competing phases and elements may have used any of our builds. Put on one zero, their energies agreed within 0.13 meV per atom in nine of ten, but about one magnetic run in fifty ended in another state."}, "notes": ["The hull is built from a list of measured and predicted phases of these elements, in the same method. Most of those were relaxed by a learned potential and then loosely by DFT, which in a few left the potential's cell as it was.", "The formation energy leaves out zero-point energy, which matters with so much hydrogen.", "The cohesive energy is relative to free atoms, and not to free molecules.", "An organic compound can lie far above the hull and still keep, since its bonds change only over high barriers.", "The groups are judged by their atoms' distances, and leave out bonds to metals.", "A label such as C1 counts that element's sites, in the structure's order.", "The formation energy is relative to graphite, H₂ molecules, O₂ molecules, N₂ molecules and solid Br₂.", "Our list of phases has no other structure of this formula, so none was compared.", "In a crystal of molecules, the gap in r²SCAN+rVV10 was typically 35 to 45% narrower than by G₀W₀ in our tests."], "values": {"formation_energy_eV_per_atom": -0.224, "energy_above_hull_meV_per_atom": 393, "cohesive_energy_eV_per_atom": 4.64, "band_gap_eV": 2.13, "gap_is_direct": false, "least_direct_gap_eV": 2.21, "density_g_per_cm3": 2.05, "volume_Å3_per_atom": 10.72, "magnetic_order": "none", "covalent_groups_of_non_metals_per_formula_unit": {"C11H11Br2NO5": 1}, "dimensions_of_bonding": 0, "is_polar": false, "nearest_neighbours_Å": {"H–O": 0.98, "C–H": 1.08, "C–O": 1.21, "C–N": 1.28, "C–C": 1.33, "O–N": 1.36, "C–Br": 1.87}, "neighbours": {"C1 and C11": "3 H at 1.09 Å and 1 O at 1.44 Å", "C2": "2 C at 1.35 and 1.47 Å and 1 O at 1.36 Å", "C3 and C7": "2 C at 1.33 to 1.51 Å (122 to 123° apart) and 1 Br at 1.87 to 1.90 Å", "C4": "1 O at 1.49 Å and 3 C (1 at 1.49 and 2 at 1.54 Å)", "C5": "1 H at 1.10 Å, 1 O at 1.41 Å and 2 C at 1.51 and 1.54 Å", "C6": "1 H at 1.08 Å and 2 C at 1.33 and 1.49 Å (C–C–C 119°)", "C8": "2 H at 1.09 and 1.10 Å (108° apart) and 2 C at 1.49 and 1.54 Å (C–C–C 101°)", "C9": "1 N at 1.28 Å and 2 C at 1.47 and 1.49 Å", "C10": "2 O at 1.21 and 1.33 Å (125° apart) and 1 C at 1.47 Å", "H1, H2, H3, H4, H6, H7, H8, H9, H10 and H11": "1 C at 1.08 to 1.10 Å", "H5": "1 O at 0.98 Å, facing 1 N at 1.93 Å (O–H···N 170°)", "O1": "1 N at 1.36 Å and 1 C at 1.49 Å (N–O–C 110°)", "O2 and O5": "2 C at 1.33 to 1.44 Å (114 to 116° apart)", "O3": "1 H at 0.98 Å and 1 C at 1.41 Å", "O4": "1 C at 1.21 Å", "N": "1 C at 1.28 Å and 1 O at 1.36 Å (C–N–O 111°)", "Br1 and Br2": "1 C at 1.87 to 1.90 Å"}, "lowest_mixture_of_other_formulas": [{"formula": "(H3O)Br·2H2O", "space_group": "Cc", "share_of_atoms": 0.367, "formation_energy_eV_per_atom": -0.978, "structure_is_from": "the Materials Project"}, {"formula": "C", "share_of_atoms": 0.333}, {"formula": "NH4Br", "space_group": "P-43m", "share_of_atoms": 0.2, "formation_energy_eV_per_atom": -0.6, "structure_is_from": "the Materials Project"}, {"formula": "CO2", "space_group": "Pa-3", "share_of_atoms": 0.1, "formation_energy_eV_per_atom": -1.384, "structure_is_from": "the Materials Project"}], "energy_above_that_mixture_meV_per_atom": 393}, "structure": {"cell": {"a": 6.376, "b": 10.411, "c": 10.999, "alpha": 64.72, "beta": 78.6, "gamma": 79.47}, "sites": [["C", "2i", -0.0189, 0.0126, 0.3223], ["C", "2i", 0.0911, 0.1972, 0.6833], ["C", "2i", 0.0885, 0.6913, 0.3631], ["C", "2i", 0.0937, 0.6261, 0.1748], ["C", "2i", 0.1464, 0.3178, 0.8264], ["C", "2i", 0.1717, 0.6025, 0.3029], ["C", "2i", 0.1988, 0.2009, 0.7752], ["C", "2i", 0.2377, 0.7146, 0.0467], ["C", "2i", 0.2769, 0.6218, 0.9708], ["C", "2i", 0.3906, 0.6524, 0.8326], ["C", "2i", 0.4158, 0.1792, 0.3542], ["H", "2i", 0.0232, 0.9255, 0.7865], ["H", "2i", 0.0831, 0.9199, 0.6228], ["H", "2i", 0.147, 0.9697, 0.3406], ["H", "2i", 0.1569, 0.8201, 0.9915], ["H", "2i", 0.2144, 0.3528, 0.9743], ["H", "2i", 0.2365, 0.4074, 0.7549], ["H", "2i", 0.3071, 0.5225, 0.3351], ["H", "2i", 0.2593, 0.2429, 0.3492], ["H", "2i", 0.3899, 0.729, 0.0688], ["H", "2i", 0.3996, 0.0668, 0.3874], ["H", "2i", 0.5029, 0.1944, 0.4219], ["O", "2i", 0.1105, 0.4862, 0.1644], ["O", "2i", 0.1538, 0.1009, 0.6263], ["O", "2i", 0.2048, 0.2694, 0.9569], ["O", "2i", 0.4128, 0.5725, 0.7754], ["O", "2i", 0.4644, 0.7791, 0.7801], ["N", "2i", 0.2097, 0.4986, 0.0389], ["Br", "2i", 0.2016, 0.6723, 0.5178], ["Br", "2i", 0.4447, 0.0728, 0.8282]], "relaxed_in": "r²SCAN+rVV10", "before_relaxation": {"source": "a measured one from the Crystallography Open Database", "space_group": "P-1", "cell": {"a": 6.519, "b": 10.719, "c": 11.048, "alpha": 65.73, "beta": 77.57, "gamma": 80.69}, "sites": [["C", "2i", 0.0014, 0.0103, 0.3045], ["C", "2i", 0.0774, 0.1991, 0.6879], ["C", "2i", 0.0904, 0.6926, 0.361], ["C", "2i", 0.0986, 0.6249, 0.1741], ["C", "2i", 0.1345, 0.3225, 0.8248], ["C", "2i", 0.1709, 0.6052, 0.3018], ["C", "2i", 0.1808, 0.2048, 0.7779], ["C", "2i", 0.2446, 0.7106, 0.0475], ["C", "2i", 0.2828, 0.6211, 0.9698], ["C", "2i", 0.3941, 0.6526, 0.8298], ["C", "2i", 0.4138, 0.1818, 0.3564], ["H", "2i", 0.0084, 0.9428, 0.7914], ["H", "2i", 0.0435, 0.9246, 0.6515], ["H", "2i", 0.1475, 0.9743, 0.3147], ["H", "2i", 0.1743, 0.8014, 0.9984], ["H", "2i", 0.203, 0.34, 0.97], ["H", "2i", 0.2219, 0.3989, 0.7602], ["H", "2i", 0.2717, 0.5321, 0.3395], ["H", "2i", 0.2801, 0.2388, 0.3564], ["H", "2i", 0.377, 0.7235, 0.0695], ["H", "2i", 0.3853, 0.0853, 0.3889], ["H", "2i", 0.4961, 0.1923, 0.4156], ["O", "2i", 0.1146, 0.49, 0.1644], ["O", "2i", 0.1326, 0.101, 0.6343], ["O", "2i", 0.1892, 0.2796, 0.9535], ["O", "2i", 0.4139, 0.5769, 0.771], ["O", "2i", 0.4682, 0.7753, 0.7795], ["N", "2i", 0.2148, 0.5017, 0.0361], ["Br", "2i", 0.1929, 0.6779, 0.5144], ["Br", "2i", 0.407, 0.0765, 0.8374]]}}, "measured": ["Measured at 180 K: a = 6.519 Å, b = 10.719 Å, c = 11.048 Å, α = 65.73°, β = 77.57° and γ = 80.69° (Shearman et al., Organic & biomolecular chemistry, 2011; COD 7151672). The relaxed volume is 6.1% smaller. In the measured cell, the relaxed fractional coordinates put every atom but H within 0.25 Å of its measured place, and every H within 0.38 Å. A measured place of H is often rough, above all where it was found with X-rays, which hardly see H and put it too near the atom that it is bonded to."], "notes_on_the_results": {"notes": ["DFT reaches this structure both by itself and after a learned potential has taken the relaxation's first steps. No distortion of lower symmetry was looked for, except any that an order of spins or orbitals brings, so the crystal may be unstable against one.", "Its volume ends 6% smaller than in the measured structure from which it began. The calculation leaves out thermal and zero-point expansion.", "The strongest bonds, judged by their lengths, form separate C₁₁H₁₁O₅NBr₂ groups, and the shortest contact between those is H–N at 1.93 Å. Between atoms other than H it is O–N at 2.90 Å.", "No moments survive from a start with parallel spins.", "The band gap is indirect, from the zone-boundary point k = (0, 0.5, 0) to the zone-boundary point k = (0.5, 0, 0). The least direct gap lies at the zone-boundary point k = (0.5, 0, 0). Here k is in the reciprocal axes of the conventional cell."]}, "run_times": {"relaxation_and_ground_state": ["The learned potential PET-MAD, first guess at the structure, which DFT may not use (60 atoms): 44 s on 4 vCPUs (AMD EPYC).", "r²SCAN+rVV10 single point, 2 runs (60 atoms, spin-polarised): 11 s (18 k-points) and 25 s (16 k-points) on 16 vCPUs.", "r²SCAN+rVV10 relaxation, 5 runs (60 atoms): from 10 s (18 k-points, 2 steps) to 67 s (18 k-points, 16 steps) on 16 vCPUs, summing to 2.8 min.", "r²SCAN+rVV10 single point with band energies, 3 runs (60 atoms, 18 k-points): from 13 s (bands at 15 k-points) to 38 s (bands at 82 k-points) on 16 vCPUs (Intel Xeon), summing to 82 s.", "Together these used 79 vCPU-minutes."]}}